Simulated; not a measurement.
{"formula": "CaPt4Au", "space_group": "F-43m", "property": "surface energy and work function", "of": {"face": "(1 0 0)", "termination": "half a plane of Au, with 2 Pt at 0.94 Å beneath it as cut"}, "method": {"name": "r²SCAN on a slab", "program": "dft", "known_error": "In our r²SCAN tests, work functions were 0.2 eV too low on average and up to 0.7 (37 faces of 16 crystals), and five elements' mean surface energies within 21% of measurement; compounds' are untested."}, "notes": ["The surface stress is rough: in our test on one face of a metal, it went from 0.8 to 1.9 N/m with the mesh and the thickness.", "The cut leaves half of one plane on each side, and a face that ends in a whole plane can have very different values.", "The cut breaks 21.2 Pt–Au (3.12 Å), 14.1 Ca–Pt (3.12 Å), 14.1 Pt–Pt (2.67 Å) and 7.1 Ca–Au (3.26 Å) bonds per nm², for the two new faces together.", "The slab is bare and stoichiometric. A learned potential (PET-OMat) chose its cut and starting positions, from which r²SCAN relaxed it, with its middle held. A reconstruction may have been missed, and no other thickness was tried.", "The values leave out spin–orbit coupling."], "caution": "The crystal's structure or ground state is in some doubt; see the notes after the results.", "values": {"surface_energy_J_per_m2": 1.45, "work_function_eV": 5.08, "tensile_surface_stress_averaged_over_directions_N_per_m": 1.5, "outer_atoms_move_out_from_slab_middle_A": {"Au": -0.37}}, "structure": {"cell": {"a": 7.528}, "sites": [["Ca", "4a", 0, 0, 0], ["Pt", "16e", 0.6247, 0.6247, 0.6247], ["Au", "4c", 0.25, 0.25, 0.25]], "relaxed_in": "r²SCAN", "starting_structure": "a calculated one from the Alexandria database", "slab": {"atoms": 48, "thickness_A": 15.1, "surface_cell": {"a": 7.53, "b": 7.53, "gamma": 90.0}}}, "ground_state": {"method": "r²SCAN", "program": "dft", "energy_above_hull_meV_per_atom": 41, "magnetic_order": "none"}, "notes_on_the_results": {"notes": ["Another cut of this face gives 1.5 J/m², as the mean of its two sides.", "Another cut of this face gives 1.44 J/m².", "The remaining notes are on the crystal's structure and ground state.", "Spin–orbit coupling takes the ground state's density of states at the Fermi level from 0.94 to 0.74 per eV per atom. So large a change may come from a sharp peak, and is then unreliable."]}, "run_times": {"this_property": ["The learned potential PET-OMat, first guess at the structure, which DFT may not use (6 atoms): 7 s on 4 vCPUs (AMD EPYC).", "The learned potential PET-OMat, screening and relaxations of candidate slabs, 3 runs (at most 112 atoms): from 80 s (1 face) to 3.7 min (7 faces) on 16 vCPUs (AMD EPYC), summing to 6.7 min.", "r²SCAN relaxation in a fixed cell, 6 runs (cell with vacuum): from 38 s (24 atoms, 49 k-points, 5 steps) to 3.0 min (30 atoms, 35 k-points, 5 steps) on 16 vCPUs (Intel Xeon), summing to 7.2 min.", "r²SCAN single point, 7 runs: from 37 s (24 atoms, 121 k-points, cell with vacuum) to 2.1 min (30 atoms, 88 k-points, cell with vacuum) on 16 vCPUs (Intel Xeon), summing to 10 min.", "r²SCAN single point, 3 runs (6 atoms): from 1.8 min (1,815 k-points) to 5.5 min (2,200 k-points) on 4 vCPUs (Intel Xeon), summing to 10 min.", "Together these used 7.2 vCPU-hours.", "These runs were for 6 cuts of its faces together."]}}